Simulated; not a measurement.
{"step": "Ni(tmeda)Cl* → Ni(tmeda)* + Cl*", "abbreviations": {"tmeda": "tetramethylethylenediamine, C6H16N2"}, "face": "NiSi₂(111)", "about": "Part of a network of reactions for the thermal atomic layer deposition of NiSi2 on itself. The slab was cut from the crystal at rev-vdW-DF2's lattice (a = 5.437 Å), and is 10.9 Å thick, with its lowest 50% of atoms held and Si outermost. In rev-vdW-DF2 it had the lowest surface energy of 18 endings of 9 low-index faces that aren't polar, each in its smallest cell, at chemical potentials midway between those of the film's equilibria with its two neighbouring solids. In rev-vdW-DF2's tests of this slab with Cl, CO and an adatom, a finer k-mesh than the energies' moved an energy of adsorption by up to 0.02 eV (2.5%), a wider cell (where the site was the same) by 0.009 eV (1.1%), and more held layers by 0.01 eV (1.2%), where the percentages are of those energies' mean size.", "method": "Plane-wave PAW DFT in our DFT code. rev-vdW-DF2 made the structures and vibrations, from starts that learned potentials proposed, and r²SCAN+rVV10, optB88-vdW and RPBE are single points on those structures. optB88-vdW is close kin to rev-vdW-DF2, so their agreement shows little, and RPBE has no dispersion, so it binds large fragments too weakly. A star marks what is adsorbed. Each fragment is alone in its cell on a clean face, where a film that grows is crowded and rough. Energies are electronic, with no zero-point energy unless they say so. The slab is Ni48Si96, with its lowest 72 atoms held, in a cell of 1.54 nm² by 30 Å, with a dipole correction. Its k-mesh is 2×2 shifted for structures and 2×2 shifted for energies, which are extrapolated from a Gaussian smearing of 0.2 eV. Each energy had a search for lower electronic states. rev-vdW-DF2's also tested for a magnet, and the other methods have spin only where it found one. Wavenumbers are with the slab held still, so by the reduced mass the stretch of a bond to one of its atoms is too low, by up to about half where that atom is much the lighter. Reactants and products are each at their lowest found, and apart, from runs that aren't among those timed here. Atoms count as bonded within 1.22 times the sum of their covalent radii plus 0.1 Å, and hollows of different stacking aren't told apart.", "search": "The learned potential PET-MAD began 18 scans and 40 guesses with the bonds half made, and refined the lowest, which it also tried at 24 other places. Another learned potential climbed from 32 copies of the lowest tops. A second search began from a low pose of Ni(tmeda)Cl* that DFT had relaxed. DFT tried 6 of the lowest paths, and a lower one may exist. Moves between sites and conformers are taken to be faster than the step. One calculator jumped between all these structures, which is the likely cause of any warning on its trajectory's energy.", "known_errors": ["Against 15 barriers of small molecules on Ru, Rh, Ir and NiAl, derived from measurements (three are those of functionals that match molecular beams, one of them RPBE), the mean absolute error was 0.41 eV (46% of the mean size) in rev-vdW-DF2, 0.50 (55%) in r²SCAN+rVV10, 0.35 (39%) in optB88-vdW and 0.16 (18%) in RPBE. On average rev-vdW-DF2 put the 7 from the gas 0.56 eV (77%) too low, the 5 splittings on the surface 0.29 eV (31%) too low and the 3 recombinations 0.28 eV (22%) too high. In rev-vdW-DF2, 29 differences between them of over 0.2 eV (0.87 on average) were 58% off, and 86% had the right sign. So rev-vdW-DF2 missed our pass mark (0.2 eV and 25%, with differences under 50% off and 85% right in sign). RPBE met it. Trends between faces are barely tested. No measured case had a halogen, a precursor or a large ligand, or was on Mo or a silicide.", "In all 26 whole reactions that were checked against tabulated enthalpies (of metal halides, carbonyls and RuO₄), all four methods put the way from the gaseous precursor to the film too far uphill, by a mean 1.6 to 1.9 eV a molecule (47% to 57% of the mean size). Their spread doesn't show this error, and how it's shared among the steps is unknown.", "A random 162 steps were searched again on PET-MAD alone, about three times as hard and from another seed. In rev-vdW-DF2 its top was over 0.1 eV lower (about 14% of a typical barrier) in 24, and that much higher in 11. Only 10 of the lower ones were converged saddles that lead to the products, and those were at most 0.5 eV lower.", "As a test of the program alone, VASP made r²SCAN+rVV10 single points on the same structures for 1099 steps of smaller fragments without spin. Its barriers differed from our DFT code's by a mean 0.004 eV (0.6% of their mean size), and by at most 0.03."], "outcome": "The top is a saddle that was converged on DFT's forces, with a negative curvature along its mode. DFT relaxations from its two sides gave the structures before and after it. Those could stop at 0.05 eV/Å, so either may be a shelf and no true minimum.", "top_above_the_reactants_eV": {"rev-vdW-DF2": 0.26, "r²SCAN+rVV10": 0.28, "optB88-vdW": 0.26, "RPBE": 0.16, "range": "0.12 eV, 50% of their mean size (0.02 eV without RPBE)"}, "reaction_energy_eV": {"rev-vdW-DF2": -0.47, "r²SCAN+rVV10": -0.55, "optB88-vdW": -0.39, "RPBE": -0.53, "range": "0.16 eV, 33% of their mean size (0.16 eV without RPBE)", "signs": "agree"}, "rates": {"about": "By transition-state theory, at kT/h over the highest in free energy of the top and the two sides, with no tunnelling, diffusion or count of equivalent paths. Where two fragments meet, a constant is per site, and is to be multiplied by both coverages. The adsorbate's atoms vibrate harmonically on a rigid slab, with imaginary modes and those under 50 cm⁻¹ raised to that, which understates the entropy of what is loosely bound.", "°C": [200, 300, 400], "forward": {"rev-vdW-DF2_zero_point_change_to_the_top_eV": -0.01, "rev-vdW-DF2_prefactor_over_the_top_at_300_°C_per_s": "6.4e+12", "log10_rate_constant_per_s": {"rev-vdW-DF2": [10.2, 10.7, 11.0], "r²SCAN+rVV10": [10.0, 10.5, 10.8], "optB88-vdW": [10.2, 10.7, 11.0], "RPBE": [11.2, 11.5, 11.7], "range": [1.2, 1.0, 0.9], "range_without_RPBE": [0.2, 0.2, 0.2]}}, "backward": {"rev-vdW-DF2_zero_point_change_to_the_top_eV": 0.0, "rev-vdW-DF2_prefactor_over_the_top_at_300_°C_per_s": "4.6e+12", "log10_rate_constant_per_s": {"rev-vdW-DF2": [4.9, 6.2, 7.2], "r²SCAN+rVV10": [3.8, 5.3, 6.4], "optB88-vdW": [5.7, 6.9, 7.8], "RPBE": [5.2, 6.5, 7.5], "range": [1.9, 1.6, 1.4], "range_without_RPBE": [1.9, 1.6, 1.4]}}}, "in_rev-vdW-DF2": {"apart": {"Ni(tmeda)Cl*": "Ni to 1 Ni and 2 Si; N to 1 Si; Cl to 1 Si", "Ni(tmeda)*": "Ni to 3 Ni and 4 Si; N to 1 Si", "Cl*": "Cl to 1 Si"}, "along_the_path": {"before": {"eV_against_the_top_on_the_structures_mesh": -0.26, "parting_Ni1–Cl26_Å": 2.49, "bonded": "Ni to 1 Ni and 2 Si; N to 1 Si; Cl to 1 Si"}, "top": {"eV_against_the_top_on_the_structures_mesh": 0.0, "parting_Ni1–Cl26_Å": 3.73, "bonded": "Ni to 1 Ni and 3 Si; Cl to 1 Si"}, "after": {"eV_against_the_top_on_the_structures_mesh": -0.73, "parting_Ni1–Cl26_Å": 4.91, "bonded": "Ni to 3 Ni and 4 Si; N to 1 Si; Cl to 1 Si"}}, "at_the_top": {"bonds_to_the_slab_Å": {"Ni1–Si(s)": [2.22, 2.26, 2.82], "Ni1–Ni(s)": [2.42], "Cl26–Si(s)": [2.15]}, "own_bonds_Å": {"C2–N6": 1.47, "N6–C7": 1.47, "N6–C11": 1.48, "C11–C14": 1.52, "Ni1–N17": 2.0, "C14–N17": 1.48, "N17–C18": 1.49, "N17–C22": 1.48}, "bader_charge_e": -0.59, "bader_charges_e": {"Ni1": -0.01, "C2": 0.29, "N6": -0.99, "C7": 0.29, "C11": 0.3, "C14": 0.3, "N17": -0.93, "C18": 0.28, "C22": 0.29, "Cl26": -0.75}, "work_function_eV": {"clean": 4.74, "with_it": 3.51}, "d_band_centre_of_the_bonded_atoms_when_clean_eV": -2.66, "largest_move_of_a_slab_atom_Å": 0.14, "wavenumbers_cm-1": "64i 48 55 71 77 90 96 140 146 164 170 176 225 239 258 269 275 283 290 301 322 352 404 442 471 486 528 790 814 861 981 986 1003 1013 1046 1061 1077 1093 1128 1138 1170 1176 1230 1232 1272 1306 1336 1378 1387 1399 1409 1417 1420 1423 1425 1428 1440 1443 1445 1448 1453 1460 2865 2880 2886 2893 2897 2903 2921 2977 2982 2991 3007 3014 3018 3030 3051 3059", "structure_Å": "Ni1 0.00 0.00 1.21; C2 3.11 3.38 2.93; H3 3.63 4.20 2.41; H4 3.16 3.56 4.02; H5 3.62 2.45 2.68; N6 1.71 3.36 2.47; C7 1.11 4.68 2.67; H8 0.08 4.69 2.28; H9 1.08 4.93 3.75; H10 1.70 5.44 2.15; C11 0.87 2.38 3.19; H12 -0.06 2.28 2.59; H13 0.60 2.80 4.17; C14 1.52 1.00 3.36; H15 1.95 0.90 4.38; H16 2.32 0.85 2.63; N17 0.54 -0.09 3.13; C18 1.21 -1.38 3.43; H19 2.13 -1.46 2.84; H20 1.46 -1.43 4.51; H21 0.54 -2.21 3.16; C22 -0.64 0.03 4.03; H23 -1.30 -0.82 3.85; H24 -1.19 0.95 3.81; H25 -0.32 0.03 5.09; Cl26 -1.90 -3.07 2.15; Si(s) 0.44 0.91 -1.42; Ni(s) -0.68 -1.05 -0.86; Si(s) -1.77 0.86 0.11; Si(s) 1.54 -1.05 0.00; Si(s) -1.77 -2.93 0.01"}}, "notes": ["Whatever has over nine atoms other than H is in a wider cell than the rest. Each energy is taken against its own cell's clean slab."], "run_times": ["a search for a fragment's poses with the learned potential PET-MAD (170 atoms): 1,598 s on 16 vCPUs (AMD EPYC).", "a search for a step's saddles with the learned potential PET-MAD, 2 runs (170 atoms): 1,866 to 2,472 s each on 16 vCPUs (AMD EPYC).", "rev-vdW-DF2 search for a saddle and its ends in our DFT code, with the learned potential PET-MAD choosing the steps, 3 runs (170 atoms): 1,318 to 5,352 s each on 16 vCPUs (Intel Xeon).", "rev-vdW-DF2 relaxation of a slab in our DFT code (144 atoms): 56 s on 16 vCPUs (AMD EPYC).", "rev-vdW-DF2 single point on a slab in our DFT code, with a search for lower electronic states, 3 runs (144 to 170 atoms): 43 to 527 s each on 16 vCPUs (AMD EPYC).", "r²SCAN+rVV10 single point on a slab in our DFT code, with a search for lower electronic states, 2 runs (144 to 170 atoms): 229 to 338 s each on 16 vCPUs (AMD EPYC, Intel Xeon).", "optB88-vdW single point on a slab in our DFT code, with a search for lower electronic states, 2 runs (144 to 170 atoms): 49 to 135 s each on 16 vCPUs (AMD EPYC, Intel Xeon).", "RPBE single point on a slab in our DFT code, with a search for lower electronic states, 2 runs (144 to 170 atoms): 35 to 58 s each on 16 vCPUs (AMD EPYC).", "searches for saddles and their ends with a learned potential, and not DFT (170 atoms): 40 s on one shared H100.", "rev-vdW-DF2 force constants of an adsorbate by finite differences in our DFT code, 5 runs (170 atoms): 1,041 to 3,850 s each on 16 vCPUs (AMD EPYC, Intel Xeon)."]}